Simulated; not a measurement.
{"formula": "ZrVCo4", "space_group": "F-43m", "property": "orbital make-up of the electronic states", "method": {"name": "r²SCAN, with Löwdin's projections of the states", "program": "our DFT code", "known_error": "In our tests on 61 crystals, our DFT code and VASP agreed within 0.05 eV on a centre and 1 point on a share nine times in ten, but another choice of orbitals often changes a share by 10 to 60% of itself, and typically moves a centre by 0.1 eV, or by 0.3 for an early metal's d and 0.7 for a metal's p."}, "notes": ["Our DFT code projects the states on free atoms' orbitals, made orthogonal by Löwdin's method, and our own script averages over energy, so counts and shares are approximate.", "A shell's centre is the mean energy of the middle 80% of its filled states, over all its element's atoms, and its marks are the means around their 10% and 90% points. Its count includes its share of the bonds, so a formally empty shell has one too.", "Energies are from the Fermi level, and states are counted down to −12 eV, or −17 for Zr 4d and V 3d. A shell may have gaps between its marks, so its centre is a mean and needn't be a level. Weight in a distant band can pull a mark far out, and the centre too.", "Densities of states are of both spins, and are converged to about 5%, except beside narrow peaks and in dips. Those at the Fermi level are averaged over about 0.1 eV, so beside a steep edge they take in its tail.", "The rest of the states lies in shells that aren't named, such as most elements' outer s, or in no orbital, as between the atoms. Most metals' empty p shells aren't projected on, so their neighbours' counts and shares take in part of that weight.", "The remaining notes are on the crystal's structure and ground state.", "r²SCAN puts the magnetic metals Cr, Fe and Co too low in energy beside many of their compounds, so one that has been made can seem unstable, most of all where that element is among its competing phases.", "r²SCAN can give a metal moments that are too large, or that the real one lacks, and can choose the wrong order."], "values": {"filled_shells": {"Zr 4d": {"electrons_per_atom": 3.3, "centre_eV": -2.52, "lower_mark_eV": -4.8, "upper_mark_eV": -0.6}, "V 3d": {"electrons_per_atom": 3.9, "centre_eV": -1.39, "lower_mark_eV": -3.8, "upper_mark_eV": -0.4}, "Co 3d": {"electrons_per_atom": 7.8, "centre_eV": -2.51, "lower_mark_eV": -4.3, "upper_mark_eV": -0.8}}, "states_at_the_fermi_level_per_eV_per_atom": 0.87, "mean_states_per_eV_per_atom_in_ranges_from_the_fermi_level": {"−1.5 to 0 eV": 1.18, "−0.3 to 0 eV": 1.13, "0 to 0.3 eV": 0.88, "0 to 1.5 eV": 0.95}, "shares_at_the_fermi_level_percent": {"Co 3d": 79, "V 3d": 10, "Zr 4d": 6, "the rest": 6}, "states_at_the_fermi_level_per_eV_per_atom_of_its_element": {"Zr 4d": 0.29, "V 3d": 0.51, "Co 3d": 1.03}}, "structure": {"cell": {"a": 6.788}, "sites": [["Zr", "4a", 0, 0, 0], ["V", "4c", 0.25, 0.25, 0.25], ["Co", "16e", 0.6244, 0.6244, 0.6244]], "relaxed_in": "r²SCAN", "starting_structure": "a calculated one from the Alexandria database"}, "ground_state": {"method": "r²SCAN", "program": "our DFT code", "energy_above_hull_meV_per_atom": 89, "magnetic_order": "ferromagnetic"}, "notes_on_the_results": {"notes": ["Within 1.5 eV of the Fermi level the density of states, per eV and atom and averaged over about 0.1 eV, is highest (1.44) at +0.95 eV. Within 1.5 eV of the Fermi level it is lowest (0.32) at +1.30 eV."]}, "run_times": {"this_property": ["Our DFT code, r²SCAN single point with density of states (6 atoms, 9×9×9 k-mesh, 17×17×17 k-mesh for the density of states, spin-polarised): 2.2 min on 4 vCPUs (Intel Xeon)."]}}